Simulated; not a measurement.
{"material": "LaCu2", "space_group": "P6/mmm (191)", "method": "Plane-wave PAW DFT in our DFT code, on a perfect, fully ordered crystal, which may really be disordered, or stable only at another pressure or temperature. The main method, r²SCAN, relaxed it at 0 K within its space group, and searched its primitive cell for a lower electronic or magnetic state. Its Fermi surface is in r²SCAN, PBEsol, LAK (the meta-GGA of Lebeda, Aschebrock and Kümmel), HSE06 and r²SCAN with spin–orbit coupling, all from that structure and any moments, with no further search. Spin–orbit coupling is left out unless it's named. The interpolated bands were cut into sheets at a row of energies, for a thermal mean at 295 K, and Chambers's formula was summed over the electrons' semiclassical orbits on them, without magnetic breakdown. Except in any section on phonons, the scattering isn't calculated. Every state is assumed to have either the same mean free path λ or the same relaxation time, whose size then cancels from the weak-field Hall coefficient.", "definitions": "The Hall tensor R is that of E = (R B) × J, and is negative for electrons. Its mean is a third of its trace. The Hall density is 1/|eR|, from that mean, and counts the carriers only for a single round pocket. ρλ is the resistivity times an equal path, and its mean is that of the mean conductivity. The Hall mobility is the size of the mean R over the mean resistivity, so in an anisotropic metal it mixes directions. It's left out where the anisotropy is extreme, or puts it above the mobility for every choice of axes. The ballistic conductance is per area of the named plane. x lies along a, y in the plane of a and b, and z at right angles to both.", "tests": "Our tests, as shares of a Hall tensor's largest component (or of 0.5e-10 m³/C, if that is more), for assumed scattering: in the main method, finer meshes and sheets moved about 4,000 metals' tensors at 0 K by a median 0.3%, about one in 100 by over 10%, and the worst by 56%. Our own sum over the triangles stands in for the orbits where the usual sheets failed, where ρλ differs over tenfold between directions, or where the tensors at 0 and 295 K lie very far apart. In PBEsol, VASP with BoltzTraP2 repeated 131 cells of up to 8 atoms within a median 2.5% for equal paths and 5% for equal times, though a tenth were over about 20% off, and the worst 73%. The finer settings moved the mean transverse magnetoresistance at 100 T nm by a median 0.3% of itself and up to 20%, where it's over 0.001%. HSE06's k-mesh is twice as coarse as the others', and neither it nor the phonons' meshes were tested.", "lab_check": "Our Hall coefficients missed their lab check, which was fixed beforehand for equal paths. In 15 nonmagnetic compounds at room temperature, two of them silicides and none an aluminide, the main method's differed from the measured ones by a median 59%, with one sign wrong, and 5 of 14 elements' signs were wrong too. For equal times the compounds' differed by 57%, with no sign wrong. With the phonons' own scattering they differed by 39%, with no sign wrong, in the 14 that gave a value. Most of the measurements are of films or were read off figures, and three doubtful ones were left out. Other studies of three of our worst misses, which we looked for only afterwards, differ from those used by up to tenfold and lie nearer to ours, so these figures may overstate our errors up to twofold.", "series": ["Crystals in P6/mmm with 1 La and 2 X in the primitive cell: Hall coefficients"], "doubts": ["Some of these results are doubtful; see the notes after them."], "with_the_phonons'_scattering": {"method": "The linearised Boltzmann equation was solved at 295 K, at each functional's own 0 K lattice and without spin–orbit coupling, with harmonic phonons and their couplings from density-functional perturbation theory. It leaves out thermal expansion, anharmonicity, defects and all other scattering. The mean free path is ρλ over the resistivity, averaged over three axes.", "by_method": {"r²SCAN": {"Hall_coefficient_1e-10_m3_C": {"field along a": -0.464, "field along c": -1.0, "mean": -0.644}, "resistivity_uohm_cm": {"along a": 16.4, "along c": 27.7, "mean": 19.0}, "mean_free_path_nm": 5.91, "Hall_mobility_cm2_V_s": 3.4, "cell_lengths_A": [4.299, 4.299, 3.869]}, "PBEsol": {"Hall_coefficient_1e-10_m3_C": {"field along a": -0.774, "field along c": -0.91, "mean": -0.819}, "resistivity_uohm_cm": {"along a": 15.0, "along c": 26.1, "mean": 17.5}, "mean_free_path_nm": 6.25, "Hall_mobility_cm2_V_s": 4.7, "cell_lengths_A": [4.268, 4.268, 3.769]}, "RPBE": {"Hall_coefficient_1e-10_m3_C": {"field along a": -0.437, "field along c": -0.91, "mean": -0.595}, "resistivity_uohm_cm": {"along a": 16.2, "along c": 28.1, "mean": 18.9}, "mean_free_path_nm": 6.2, "Hall_mobility_cm2_V_s": 3.1, "cell_lengths_A": [4.396, 4.396, 3.906]}}, "the_resistivity's_lab_check": "This method missed its lab check. At room temperature the main method differed from the measured phonon-limited resistivities of 10 compounds by a factor of 1.6 on average (7 too low). Studies of one compound can differ by 70%. It differed from 16 less certain values, most of which include defects' resistance, by a factor of 1.9 on average (15 too low)."}, "Hall_coefficient_at_295_K_for_assumed_scattering_1e-10_m3_C": {"r²SCAN": {"equal_mean_free_paths": {"field along a": 0.289, "field along c": 0.029, "mean": 0.202}, "equal_relaxation_times": {"field along a": -0.849, "field along c": -1.09, "mean": -0.93}}, "PBEsol": {"equal_mean_free_paths": {"field along a": 0.365, "field along c": -0.044, "mean": 0.228}, "equal_relaxation_times": {"field along a": -0.823, "field along c": -1.07, "mean": -0.905}}, "LAK": {"equal_mean_free_paths": {"field along a": 0.268, "field along c": -0.041, "mean": 0.165}, "equal_relaxation_times": {"field along a": -0.814, "field along c": -1.21, "mean": -0.945}}, "HSE06": {"equal_mean_free_paths": {"field along a": 0.203, "field along c": -0.212, "mean": 0.065}, "equal_relaxation_times": {"field along a": -1.01, "field along c": -1.33, "mean": -1.12}}, "r²SCAN with spin–orbit coupling": {"equal_mean_free_paths": {"field along a": 0.286, "field along c": 0.015, "mean": 0.195}, "equal_relaxation_times": {"field along a": -0.869, "field along c": -1.19, "mean": -0.977}}}, "its_mean_for_equal_paths": {"sign": "All 5 methods with a value have it positive, though they share that assumption.", "range_across_methods_1e-10_m3_C": 0.163, "as_percent_of_their_mean_size": 95.0, "equal_times_give_the_opposite_sign_in": ["r²SCAN", "PBEsol", "LAK", "HSE06", "r²SCAN with spin–orbit coupling"]}, "by_band_in_r²SCAN_for_equal_paths": {"about": "The bands near the Fermi level, upwards in energy, but for those with next to no part. Two that a screw axis sticks together on a face of the zone count as one.", "bands": [{"percent_of_the_conductivity": 10.1, "part_of_the_mean_Hall_coefficient_1e-10_m3_C": 0.666}, {"percent_of_the_conductivity": 77.3, "part_of_the_mean_Hall_coefficient_1e-10_m3_C": 0.801}, {"percent_of_the_conductivity": 12.5, "part_of_the_mean_Hall_coefficient_1e-10_m3_C": -1.26}]}, "magnetoresistance": {"about": "The rise of the resistivity in a field, in % and to no finer than 0.001, for equal paths. It depends only on the field times the path. A mean is over fields and currents along x, y and z. These values have no lab check.", "transverse_mean": {"r²SCAN": {"100 T nm": 0.9, "1000 T nm": 33.0}, "PBEsol": {"100 T nm": 0.94, "1000 T nm": 34.0}, "LAK": {"100 T nm": 0.9, "1000 T nm": 34.0}, "HSE06": {"100 T nm": 1.0, "1000 T nm": 35.0}, "r²SCAN with spin–orbit coupling": {"100 T nm": 0.88, "1000 T nm": 33.0}}, "longitudinal_mean": {"r²SCAN": {"100 T nm": 0.4, "1000 T nm": 10.0}, "PBEsol": {"100 T nm": 0.43, "1000 T nm": 11.0}, "LAK": {"100 T nm": 0.4, "1000 T nm": 10.0}, "HSE06": {"100 T nm": 0.43, "1000 T nm": 11.0}, "r²SCAN with spin–orbit coupling": {"100 T nm": 0.38, "1000 T nm": 10.0}}, "in_r²SCAN_at_100_T_nm": {"field along x": {"current along x": 0.35, "current along y": 0.72, "current along z": 0.89}, "field along y": {"current along x": 0.71, "current along y": 0.36, "current along z": 0.89}, "field along z": {"current along x": 1.1, "current along y": 1.1, "current along z": 0.49}}}, "Fermi_surface": {"r²SCAN": {"rho_lambda_1e-16_ohm_m2": {"along a": 9.96, "along c": 15.6, "mean": 11.3}, "mean_speed_1e5_m_s": 6.37, "ballistic_conductance_1e15_S_m2": {"(0001)": 0.508, "(10-10)": 0.691, "(11-20)": 0.717, "(10-11)": 0.647}}, "PBEsol": {"rho_lambda_1e-16_ohm_m2": {"along a": 9.85, "along c": 16.2, "mean": 11.3}, "mean_speed_1e5_m_s": 6.02, "ballistic_conductance_1e15_S_m2": {"(0001)": 0.496, "(10-10)": 0.697, "(11-20)": 0.722, "(10-11)": 0.645}}, "LAK": {"rho_lambda_1e-16_ohm_m2": {"along a": 10.0, "along c": 15.7, "mean": 11.4}, "mean_speed_1e5_m_s": 6.39, "ballistic_conductance_1e15_S_m2": {"(0001)": 0.504, "(10-10)": 0.686, "(11-20)": 0.71, "(10-11)": 0.642}}, "HSE06": {"rho_lambda_1e-16_ohm_m2": {"along a": 10.0, "along c": 16.2, "mean": 11.5}, "mean_speed_1e5_m_s": 7.3, "ballistic_conductance_1e15_S_m2": {"(0001)": 0.488, "(10-10)": 0.686, "(11-20)": 0.71, "(10-11)": 0.638}}, "r²SCAN with spin–orbit coupling": {"rho_lambda_1e-16_ohm_m2": {"along a": 10.0, "along c": 15.6, "mean": 11.4}, "mean_speed_1e5_m_s": 6.34, "ballistic_conductance_1e15_S_m2": {"(0001)": 0.508, "(10-10)": 0.689, "(11-20)": 0.714, "(10-11)": 0.645}}}, "at_0_K": {"Hall_coefficient_1e-10_m3_C": {"r²SCAN": {"equal_mean_free_paths": {"field along a": 0.267, "field along c": -0.006, "mean": 0.176}, "equal_relaxation_times": {"field along a": -0.855, "field along c": -1.09, "mean": -0.934}}}, "largest_change_of_a_component_with_finer_meshes_and_sheets_in_r²SCAN": {"equal_mean_free_paths": {"1e-10_m3_C": 0.002, "percent_of_the_largest_component": 0.7}, "equal_relaxation_times": {"1e-10_m3_C": 0.001, "percent_of_the_largest_component": 0.1}}}, "copper_calculated_likewise": {"Hall_coefficient_at_295_K_1e-10_m3_C": {"with_the_phonons'_scattering": {"r²SCAN": -0.399, "PBEsol": -0.389, "RPBE": -0.477}, "equal_mean_free_paths": {"r²SCAN": -0.357, "PBEsol": -0.358, "LAK": -0.35, "HSE06": -0.375}, "equal_relaxation_times": {"r²SCAN": -0.452, "PBEsol": -0.453, "LAK": -0.444, "HSE06": -0.472}}, "transverse_magnetoresistance_at_100_T_nm_percent": {"r²SCAN": 0.027, "PBEsol": 0.027, "LAK": 0.027, "HSE06": 0.028}}, "structure_in_r²SCAN": {"conventional_cell": {"lengths_A": [4.2993, 4.2993, 3.8693], "angles_deg": [90.0, 90.0, 120.0]}, "primitive_vectors_A": [[4.2993, 0.0, 0.0], [-2.1496, 3.7233, 0.0], [0.0, 0.0, 3.8693]], "fractional_sites": [["La", 0.0, 0.0, 0.0], ["Cu", 0.3333, 0.6667, 0.5], ["Cu", 0.6667, 0.3333, 0.5]]}, "notes_on_the_results": {"doubts": ["The mean Hall coefficient's sign depends on the scattering: r²SCAN's for equal paths is the opposite of that for equal times and the phonons' own scattering in r²SCAN, PBEsol and RPBE, and so may be wrong.", "In r²SCAN its bands' parts of the mean Hall coefficient for equal paths nearly cancel, so unequal scattering could change even its sign."]}, "run_times": ["r²SCAN relaxation of the crystal, with a search for lower electronic states, in our DFT code (3 atoms): 193 s on 32 vCPUs (AMD EPYC 9755).", "r²SCAN Fermi sheets at 295 K, with their orbits in a magnetic field, in our DFT code (3 atoms): 181 s on 16 vCPUs (Intel Xeon).", "r²SCAN Fermi sheets at 0 K, with their orbits in a magnetic field, in our DFT code, 2 runs (3 atoms): 17 to 40 s each on 16 vCPUs (AMD EPYC 9755).", "PBEsol Fermi sheets at 295 K, with their orbits in a magnetic field, in our DFT code (3 atoms): 109 s on 16 vCPUs (Intel Xeon).", "LAK Fermi sheets at 295 K, with their orbits in a magnetic field, in our DFT code (3 atoms): 301 s on 16 vCPUs (AMD EPYC 9755).", "HSE06 Fermi sheets at 295 K, with their orbits in a magnetic field, in our DFT code (3 atoms): 247 s on 16 vCPUs (Intel Xeon).", "r²SCAN with spin–orbit coupling Fermi sheets at 295 K, with their orbits in a magnetic field, in our DFT code (3 atoms): 135 s on 16 vCPUs (AMD EPYC 9755).", "r²SCAN phonons and their Hall coefficient, in our DFT code (3 atoms): 608 s on 32 vCPUs (AMD EPYC).", "PBEsol relaxation of the crystal, with a search for lower electronic states, in our DFT code (3 atoms): 66 s on 32 vCPUs (AMD EPYC 9755).", "PBEsol phonons and their Hall coefficient, in our DFT code (3 atoms): 378 s on 32 vCPUs (AMD EPYC).", "RPBE relaxation of the crystal, with a search for lower electronic states, in our DFT code (3 atoms): 28 s on 32 vCPUs (Intel Xeon).", "RPBE phonons and their Hall coefficient, in our DFT code (3 atoms): 676 s on 32 vCPUs (AMD EPYC 9755)."]}